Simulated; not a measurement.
{"formula": "CaMn2O4", "space_group": "Pbcm", "property": "relaxed structure and ground state", "method": {"name": "RPBE", "program": "dft", "in_general": "The crystal is relaxed with density functional theory in a plane-wave PAW code, using RPBE, a GGA functional, with spin. DFT starts from a learned potential's guess (PET-MAD or PET-OMat) where that lies near the starting structure, and from the starting structure too where the guess goes far. A few collinear magnetic orders are tried wherever a moment survives, and the relaxation keeps the starting symmetry unless such an order lowers it. All this is at 0 K, for perfectly ordered crystals, without zero-point energy, spin–orbit coupling, a Hubbard U or long-range dispersion forces."}, "structure": {"cell": {"a": 3.332, "b": 10.293, "c": 9.775}, "sites": [["Ca", "4d", 0.128, 0.1508, 0.25], ["Mn", "8e", 0.3462, 0.6154, 0.5672], ["O", "4c", 0.0193, 0.25, 0], ["O", "4d", 0.3543, 0.8173, 0.25], ["O", "8e", 0.3494, 0.5364, 0.1087]], "relaxed_in": "RPBE", "starting_structure": "a measured one from the Crystallography Open Database", "before_relaxation": {"space_group": "Pbcm", "cell": {"a": 3.149, "b": 9.98, "c": 9.66}, "sites": [["Ca", "4d", 0.185, 0.15, 0.25], ["Mn", "8e", 0.292, 0.613, 0.567], ["O", "4c", 0.099, 0.25, 0], ["O", "4d", 0.31, 0.814, 0.25], ["O", "8e", 0.295, 0.5263, 0.1085]]}}, "values": {"volume_Å3_per_atom": 11.97, "density_g_per_cm3": 4.24, "formation_energy_eV_per_atom": -1.989, "band_gap_eV": 2.13, "least_direct_gap_eV": 2.13, "magnetic_order": "antiferromagnetic", "net_spin_moment_μB_per_formula_unit": 0.0, "largest_atomic_spin_moment_μB": 3.06}, "measured": ["Measured at 280 K: a = 3.149 Å, b = 9.980 Å and c = 9.660 Å (Zouari et al., Journal of Alloys and Compounds, 2003; COD 9012372). The relaxed volume is 10.4% larger. In the measured cell, the relaxed fractional coordinates put every atom within 0.26 Å of its measured place."], "notes_on_the_results": {"notes": ["Relaxed CaMn₂O₄: space group Pbcm, 28 atoms in the primitive cell, 11.97 Å³ per atom, 4.24 g/cm³", "Neighbours: Ca has 8 O at 2.35 to 2.67 Å. Mn has 5 O (4 at 1.90 to 1.96 and 1 at 2.61 Å) [MnO₄ square, angles 81 to 95°; 1 more O at 2.82 Å]. O1 has 4 Mn (2 at 1.96 and 2 at 2.61 Å, the nearest two 103° apart) and 2 Ca at 2.67 Å. O2 has 2 Mn at 1.92 Å (138° apart) and 2 Ca at 2.35 and 2.43 Å. O3 has 2 Mn at 1.90 and 1.91 Å (99° apart) and 2 Ca at 2.41 and 2.52 Å. The shortest Mn–Mn distance is 2.90 Å, Ca–Ca 3.33 Å and Ca–Mn 3.35 Å.", "Formation energy: −1.989 eV per atom, from fcc Ca (space group Fm-3m), α-Mn (space group I-43m, taken as ferrimagnetic, unlike the real metal) and O₂ molecules.", "Magnetism: antiferromagnetic, with no net moment. Spins are opposed in all of the Mn–Mn pairs at 2.90 Å and in all at 3.07 Å. The moments within atomic spheres, whose radii are about 0.4 of each atom's shortest bond and so grow with it, are Mn ±3.06 μB.", "This is the lowest state found from 38 collinear starts. On the structure relaxed from parallel spins, rougher runs with fewer k-points give the states these energies in meV per Mn, by the share of Mn–Mn pairs that are opposed: this order (all at 2.91 Å, all at 3.17 Å, all at 3.30 Å and all at 3.55 Å), −82; all at 2.91 Å, all at 3.17 Å, all at 3.30 Å and none at 3.55 Å, −65; all at 2.91 Å, none at 3.17 Å, none at 3.30 Å and all at 3.55 Å, −64; all at 2.91 Å, none at 3.17 Å, all at 3.30 Å and all at 3.55 Å, −60; parallel, 0. With each relaxed and with the full k-points, this state lies 93 meV per Mn below parallel spins. The list leaves out further states, from −60 up.", "Band gap (RPBE): 2.13 eV, direct. That is in the zone of the magnetic cell, which is twice as large as the crystal's primitive cell and folds its bands."]}, "run_times": {"this_calculation": ["The learned potential PET-OMat, first guess at the structure, which DFT may not use (28 atoms): 10 s on 4 vCPUs (AMD EPYC).", "RPBE single point, 40 runs (spin-polarised): from 13 s to 26 s (both of those: 28 atoms, 20 k-points, light settings) on 4 vCPUs (AMD EPYC), summing to 15 min.", "RPBE single point, 2 runs (spin-polarised): 23 s (28 atoms, 126 k-points) and 49 s (56 atoms, 60 k-points) on 16 vCPUs (Intel Xeon).", "RPBE relaxation, 2 runs (spin-polarised, 8 steps): 31 s (28 atoms, 81 k-points) and 36 s (56 atoms, 16 k-points) on 16 vCPUs (Intel Xeon).", "RPBE single point with band energies, 2 runs (56 atoms, 60 k-points, spin-polarised): 29 s (bands at 4 k-points) and 2.1 min (bands at 54 k-points) on 16 vCPUs (Intel Xeon).", "Together these used 2.3 vCPU-hours."]}}